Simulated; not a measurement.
{"formula": "Cs2LiH3", "space_group": "Cmcm", "property": "Bader charges", "method": {"name": "r²SCAN, with Bader's analysis of the density", "program": "our DFT code", "known_error": "In our tests on over 100 crystals, our DFT code's and VASP's mean charges of an element differed by 0.01 e in the median, and by about 0.3 e at most, in perchlorates, where our DFT code's match a calculation with all the electrons."}, "notes": ["A Bader charge is not an oxidation state: in a salt it's usually smaller, and in an alloy it also counts how the atoms share the space.", "Our own script averages the atoms' charges, and gives any maximum of the density on a bond between two like atoms of a non-metal or metalloid to those atoms.", "The remaining notes are on the crystal's structure and ground state.", "The gap in r²SCAN is typically 20 to 30% too narrow, by our tests."], "values": {"mean_charges_e": {"Cs": 0.76, "Li": 0.87, "H": -0.8}, "mean_basin_volumes_Å3": {"Cs": 41.2, "Li": 4.1, "H": 19.1}}, "structure": {"cell": {"a": 13.979, "b": 6.652, "c": 6.26}, "sites": [["Cs", "8g", 0.147, 0.243, 0.25], ["Li", "4c", 0, 0.8288, 0.25], ["H", "4a", 0, 0, 0], ["H", "8g", 0.126, 0.7075, 0.25]], "relaxed_in": "r²SCAN", "starting_structure": "a calculated one from the Alexandria database"}, "ground_state": {"method": "r²SCAN", "program": "our DFT code", "energy_above_hull_meV_per_atom": 23, "magnetic_order": "none"}, "run_times": {"this_property": ["Our DFT code, r²SCAN single point with Bader charges (12 atoms, 128 k-points): 16 s on 4 vCPUs (Intel Xeon)."]}}